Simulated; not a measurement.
{"formula": "Ni5PtSn2", "space_group": "I4/mmm", "property": "electric field gradients and quadrupole couplings", "method": {"name": "r²SCAN", "program": "our DFT code", "known_error": "These runs use's own PAW data, which differ from the ground state's."}, "notes": ["The gradients are for atoms at rest. Vzz is the tensor's principal value of largest size. A coupling is the size of eQVzz/h, for the isotope's tabulated quadrupole moment Q (Stone, IAEA, INDC(NDS)-0833, 2021). A site's number counts its element's sites in the structure's order.", "Spin–orbit coupling is left out, which can move the gradients at and beside Pt and Sn. In our tests it moved some heavy elements' by next to nothing, and Bi's in Bi₂Se₃ by over half.", "We haven't compared a gradient at Pt with measurement, so the known error doesn't cover it."], "caution": "Some of these results are doubtful; see the notes after them.", "values": {"sites": {"Ni1": {"Vzz_1e21_V_per_m2": -3.88, "asymmetry": 0.0, "isotope": "61Ni", "quadrupole_coupling_size_MHz": 15.2, "highest_NQR_line_MHz": 7.6}, "Ni2": {"Vzz_1e21_V_per_m2": -3.59, "asymmetry": 0.05, "isotope": "61Ni", "quadrupole_coupling_size_MHz": 14.1, "highest_NQR_line_MHz": 7.04}, "Pt": {"Vzz_1e21_V_per_m2": -21.4, "asymmetry": 0.0, "Vzz_axis": "along c"}, "Sn": {"Vzz_1e21_V_per_m2": 0.59, "asymmetry": 0.05}}}, "structure": {"cell": {"a": 5.365, "c": 7.384}, "sites": [["Ni", "2a", 0, 0, 0], ["Ni", "8f", 0.25, 0.25, 0.25], ["Pt", "2b", 0, 0, 0.5], ["Sn", "4c", 0, 0.5, 0]], "relaxed_in": "r²SCAN", "starting_structure": "a calculated one from the Alexandria database"}, "ground_state": {"method": "r²SCAN", "program": "our DFT code", "energy_above_hull_meV_per_atom": 41, "magnetic_order": "none"}, "notes_on_the_results": {"notes": ["By Löwdin's projections in our DFT code, Pt's d orbitals hold 9.06 electrons, and dxy + dx²−y² − (dxz + dyz)/2 − dz² is −0.05, with z along the axis of Vzz. These counts move charge from anions to cations, so they compare only between sites with like neighbours, and to about 0.03 electron. A positive imbalance makes Vzz more positive, but uneven p orbitals, which aren't counted, often outweigh it.", "The gradient at Pt is what is left of large parts that cancel.", "The gradient at Ni1 and Ni2 is less sure than the known error says. In our repeats of gradients over 0.3 × 10²¹ V/m² that passed our other checks, our DFT code's and VASP's sizes differed by over a quarter at 17 of 48 sites of Ni, against 4% of the sites of most other elements.", "At Ni1, Ni2 and Sn, a coarser mesh of k-points may change the gradient by up to a quarter, or by 0.04 × 10²¹ V/m² where it is small."]}, "run_times": {"this_property": ["Our DFT code, r²SCAN single point with electric field gradients (8 atoms, 16×16×16 k-mesh): 2.4 min on 4 vCPUs (Intel Xeon).", "Our DFT code, r²SCAN single point with electric field gradients on a coarser k-mesh as a check (8 atoms, 12×12×12 k-mesh): 38 s on 4 vCPUs (Intel Xeon).", "Our DFT code, r²SCAN single point (8 atoms, 10×10×10 k-mesh): 27 s on 4 vCPUs (AMD EPYC).", "Together these used 14 vCPU-minutes."]}}